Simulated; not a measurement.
{"formula": "Cs2AgI", "space_group": "Cmcm", "property": "plasma frequency and Fermi velocity", "method": {"name": "r²SCAN+rVV10", "program": "The DFT code and BoltzTraP2 26.3.1", "known_error": "In our tests on 28 metals, its plasma frequencies missed the measured ones by 13% in the median and were mostly too high, most of all in the magnets Fe and FeSn, at 1.7 and 2.6 times the measured."}, "notes": ["BoltzTraP2 interpolated the bands from 4536 irreducible k-points. The sums over the Fermi surface are at 300 K, without spin–orbit coupling. The plasma frequency is Drude's, unscreened. All electrons are taken to have one mean free path λ, which isn't calculated. Correlations that make electrons heavier are left out.", "The remaining notes are on the crystal's structure and ground state.", "r²SCAN+rVV10 puts Cu's and Ag's filled d levels too high, so such a compound's gap is typically 0.6 to 1.1 eV too narrow, and can close."], "caution": "Some of these results are doubtful; see the notes after them.", "structure": {"cell": {"a": 5.436, "b": 28.615, "c": 5.156}, "sites": [["Cs", "4c", 0, 0.0604, 0.25], ["Cs", "4c", 0, 0.3247, 0.25], ["Ag", "4c", 0, 0.4774, 0.25], ["I", "4c", 0, 0.1913, 0.25]], "relaxed_in": "r²SCAN+rVV10", "starting_structure": "a calculated one from the Alexandria database"}, "values": {"plasma_frequency_eV": 0.48, "rms_fermi_velocity_1e5_m_per_s": 2.02, "resistivity_times_mean_free_path_1e-16_ohm_m2": 487, "lowest_plasma_frequency_eV": 0.12, "highest_plasma_frequency_eV": 0.61, "resistivity_times_mean_free_path_along_best_axis_1e-16_ohm_m2": 310, "resistivity_times_mean_free_path_along_worst_axis_1e-16_ohm_m2": null}, "ground_state": {"method": "r²SCAN+rVV10", "program": "dft", "energy_above_hull_meV_per_atom": 91, "magnetic_order": "none"}, "notes_on_the_results": {"notes": ["The plasma frequency is 0.61 eV along a, 0.55 along c and 0.12 along b, with a root mean square of 0.48. On their own k-mesh, these sums have 0.11 states per eV and atom at the Fermi level.", "The resistivity times λ is 310 × 10⁻¹⁶ Ω m² along a, 371 along c and 4200 along b, with a harmonic mean of 487. A product of over 999 isn't given as a value, since it is only rough, and the k-mesh's noise can make it far too low.", "A plasma frequency under 0.2 eV may be mostly the k-mesh's noise.", "In this method it has few carriers, whose number rests on a slight overlap of the bands, so these figures are only rough."]}, "run_times": {"this_property": ["r²SCAN+rVV10 single point with band energies, 13 runs (8 atoms, 120 k-points): from 14 s (bands at 48 k-points) to 87 s (bands at 1,512 k-points) on 16 vCPUs, summing to 8.9 min.", "BoltzTraP2, band interpolation and Boltzmann transport, 5 runs (8 atoms, 2 bands): from 2 s (48 irreducible k-points) to 11 s (1,692 irreducible k-points) on 4 vCPUs (Intel Xeon), summing to 20 s.", "BoltzTraP2, band interpolation and Boltzmann transport (8 atoms, 2 bands, 4,536 irreducible k-points): 53 s on 32 vCPUs (AMD EPYC).", "Together these used 2.9 vCPU-hours."]}}